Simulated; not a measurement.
{"film": "amorphous In–Zn oxide (In:Zn = 1:5)", "defect": "one added H", "method": "Plane-wave PAW DFT in VASP 6.6.1, with the potentials In_d, Ga_d_GW, Zn, O and H, at 450 eV, in a periodic amorphous cell of about 72 metal atoms, made self-consistent at the one k-point (¼, ¼, ¼). Each run begins with a rough one in PBEsol, which in a charged cell gives a BRMIX warning, as it starts from neutral atoms. Every run is a single point at a structure that r²SCAN relaxed in our DFT code, in a cell that a learned potential had quenched. A defect's structure is a minimum from a search about one site. It needn't be the lowest there, nor its charge the stable one. The cell has one defect for about 100 O, and a uniform background cancels any charge. Its O are matched to the perfect film's by the least movement, which also names any vacant site, and a distance from the defect is from the nearest of that site and its H. r²SCAN and LAK are meta-GGAs, and HSE06 is a screened hybrid. A shift is a core electron's binding energy, as XPS sees it, less its element's mean in the perfect cell. An initial-state shift has no hole, and is that of the depth of r²SCAN's 1s level, for the metals too. A shift with the hole comes from the cost in total energy of taking an electron from one atom's O 1s, In 3d, Ga 2p or Zn 2p shell and out of the cell, while the valence electrons relax, without spin, and the atoms and the other core electrons are held. That cost less the 1s level's depth is set against its mean over eight O, or two atoms of that metal, drawn at random from the perfect cell, and the difference is added to the initial-state shift. A defect's cell is aligned with the perfect one on the levels of the half of the atoms that lie furthest from the defect. The atoms described are any hydroxyl's O, the nearest metal to any H on metal and, where electrons are trapped, the nearby metal or pair of metals whose spheres gain most s electrons in r²SCAN. Beside an H, those must also match the metals that hold the electrons in our DFT code. If that leaves no O or no metal, the most changed one is added, which is that within 4 Å whose 1s level the defect moves most, up or down. In, Ga and Zn count as bonded to O within 2.65, 2.35 and 2.5 Å, and to H within 2.45, 2.2 and 2.25, and H to O within 1.3.", "film's_making": "The film is modelled by 6 cubic, periodic and stoichiometric cells of 150 atoms, with no surface and no hydrogen of their own. A learned potential cooled each from a melt, at 30 K/ps from 1,900 to 700 K, at no pressure. Most compositions were cooled more slowly, but those like this one then tend to crystallise. 2 more of this film's cells were dropped for beginning to crystallise. r²SCAN relaxed the cells to zero pressure, though a cube keeps a shear stress of about 1 GPa, and aged them: it put a vacancy (neutral, and +2) or a proton at each O, or a hydride beside each metal atom, relaxed, undid that and relaxed again, and kept any form that was over 0.04 eV lower with no O–O or metal–metal bond. A wider search can still find lower ones. A sputtered or ALD film isn't made so, and its structure may differ.", "known_errors": "An initial-state shift can have the wrong sign beside a defect: in our first 450 or so defects, r²SCAN's hole added 0.4 to 1.0 eV at a hydroxyl, and took 0.3 to 1.0 eV from a metal with trapped electrons, 0.2 ± 0.1 from a hydride's metal and 0.1 ± 0.2 from an O beside a vacancy. Beside a charged defect that was alone, with no free carriers, the shifts would be roughly 0.2 eV higher for each positive charge and lower for each negative one, which can be 100% of them, and that isn't added. The few drawn atoms leave the zero of the shifts with a hole unsure by about 0.04 eV, or 8% of a shift of 0.5 eV. In five defects' cells, a cutoff of 600 eV or four k-points moved r²SCAN's shifts by at most 0.01 eV, or 2% of their mean size. Between gases, such shifts were within about 5% of those of PySCF with all electrons, though each metal had only two or three gases. No larger cell was tried, and no second code has repeated a film.", "lab_check": "Against hydroxyls' measured O 1s shifts in eight crystalline hydroxides and oxyhydroxides, r²SCAN's were 14% (0.16 eV) off on average, mostly too small, which passes our bar of 25%. LAK's and HSE06's were 12% off. In amorphous InGaZnO₄, ZnGa₂O₄ and ZnAl₂O₄, seven separations of O 1s from a metal's line, less the same in that metal's own oxide, were 92% (0.23 eV) off in r²SCAN, which misses that bar, though the sources themselves scatter by 0.1 to 0.3 eV. The shifts of metal–metal bonds in GaSe and InSe had the right sign and were 33% too small, but are too few for a test. No shift at a vacancy or a hydride was checked.", "series": "XPS shifts: added H atoms in amorphous In–Zn oxide (In:Zn = 1:5)", "cell": {"name": "cell 2, site 101", "atoms_with_no_defect": "In12 Zn60 O78", "side_Å": 12.24, "film's_density_g/cm³": 5.92}, "charge": "−1", "hydrogen_is": "a hydroxyl", "atoms_within_4_Å_of_the_defect_or_described_below,_by_their_numbers_in_this_cell,_xyz_in_Å": "H 150: 0.00 0.00 0.00; O 122: 0.89 -0.35 -0.16; O 73: -2.20 0.29 0.25; O 110: 0.44 2.30 -0.14; Zn 41: 2.15 1.16 0.00; Zn 55: 0.92 -0.90 -2.14; Zn 63: -0.84 1.72 -1.63; Zn 28: -2.00 -1.48 -0.49; O 86: -0.30 -2.31 -1.18; In 9: 0.79 -2.28 1.05; Zn 24: -1.33 2.07 0.93; O 101: 0.94 -0.67 2.57; O 142: -0.73 0.15 -2.72; O 114: -1.28 -2.17 1.54; O 118: -0.74 1.38 2.74; Zn 51: 1.27 1.24 2.70; In 11: -1.21 -0.64 3.05; O 117: -2.35 2.63 -0.91; O 140: 2.85 1.71 1.66; O 120: 2.81 -2.45 0.23; Zn 69: -3.67 -0.30 1.48; Zn 60: 3.29 1.12 -2.18", "about_this_form": ["A wider search in r²SCAN has since found a lower form at this site and charge.", "In r²SCAN this form's highest filled level lies over the conduction edge or within 0.3 eV of it, so in a larger cell the band may take its electrons.", "Its H is bonded as at charge +1, and metals nearby trap the two further electrons. Except in Ga-rich films with no In, such forms nearly always lie over their site's form at +1 in HSE06, even with the Fermi level at the conduction edge."], "atoms": [{"line": "O 1s of atom 122", "is": "a hydroxyl's O", "neighbours_(and_how_many_O_each_metal_has)": "Zn at 1.98 Å (3 O), Zn at 2.06 Å (5 O), In at 2.27 Å (7 O); H at 0.972 Å", "from_the_defect_Å": 0.97, "in_the_perfect_film": "Zn at 1.93 Å (4 O), Zn at 2.00 Å (4 O), Zn at 2.00 Å (5 O), In at 2.14 Å (5 O)", "moved_from_there_Å": 1.78, "initial-state_shift_in_r²SCAN_eV": 0.62, "of_which_the_change_from_the_perfect_film_eV": 0.48, "shift_with_the_hole_eV": {"r²SCAN": 1.3, "LAK": 1.41, "HSE06": 1.28}}, {"line": "Zn 2p of atom 41", "is": "a metal with a share of the trapped electrons", "neighbours": "O at 1.89, 1.98 and 2.06 Å; nearest metal Zn at 2.46 Å", "from_the_defect_Å": 2.44, "in_the_perfect_film": "O at 1.93, 1.94, 2.03 and 2.04 Å; nearest metal Zn at 2.67 Å", "moved_from_there_Å": 0.98, "s_electrons_gained_in_r²SCAN": 0.09, "initial-state_shift_in_r²SCAN_eV": 0.71, "of_which_the_change_from_the_perfect_film_eV": 0.91, "shift_with_the_hole_eV": {"r²SCAN": -0.09, "LAK": -0.2, "HSE06": -0.12}}, {"line": "Zn 2p of atom 60", "is": "a metal with a share of the trapped electrons", "neighbours": "O at 1.91, 1.98 and 2.00 Å; nearest metal Zn at 2.46 Å", "from_the_defect_Å": 4.1, "in_the_perfect_film": "O at 1.89, 2.00, 2.01 and 2.01 Å; nearest metal Zn at 2.86 Å", "moved_from_there_Å": 0.26, "s_electrons_gained_in_r²SCAN": 0.06, "initial-state_shift_in_r²SCAN_eV": 0.62, "of_which_the_change_from_the_perfect_film_eV": 0.57, "shift_with_the_hole_eV": {"r²SCAN": -0.18, "LAK": -0.3, "HSE06": -0.22}}], "other_atoms_within_4_Å": {"columns": "the atom (and its neighbours), its distance from the defect in Å, its initial-state shift in r²SCAN, and the change in that from the perfect film, in eV", "rows": ["O 73 (Zn4, was InZn3) 2.23 -0.22 0.01", "O 110 (InZn3) 2.34 0.15 -0.15", "Zn 55 (5 O) 2.50 0.35 0.27", "Zn 63 (4 O) 2.51 0.11 -0.14", "Zn 28 (5 O) 2.54 -0.02 -0.16", "O 86 (In2Zn2) 2.62 -0.47 -0.35", "In 9 (7 O, was 6 O) 2.63 -0.16 0.25", "Zn 24 (5 O) 2.63 -0.08 0.13", "O 101 (In3Zn, was In3Zn2) 2.82 -0.66 -0.37", "O 142 (Zn4) 2.82 0.17 -0.07", "O 114 (In3Zn) 2.95 0.09 0.20", "O 118 (InZn3) 3.15 -0.08 0.20", "Zn 51 (4 O, was 5 O) 3.23 -0.29 0.21", "In 11 (5 O, was 6 O) 3.34 -0.07 0.12", "O 117 (Zn4) 3.64 -0.34 -0.19", "O 140 (Zn4) 3.72 -0.53 -0.02", "O 120 (In3Zn) 3.73 -0.01 -0.01", "Zn 69 (4 O) 3.97 0.21 -0.01"]}, "initial-state_shifts_in_r²SCAN_of_the_cell's_77_O_other_than_a_hydroxyl's": {"mean_change_from_the_perfect_film_of_the_10_within_4_Å_eV": -0.07, "greatest_eV": {"here": 0.69, "at_the_same_sites_in_the_perfect_film": 0.79}, "number_over_+0.8_eV": {"here": 0, "at_the_same_sites_in_the_perfect_film": 0}}, "rough_addition_to_the_shifts_beside_the_defect_if_it_were_alone,_with_no_background_or_free_carriers,_as_a_point_charge_in_the_film's_calculated_static_permittivity_eV": -0.23, "mean_seconds_for_one_hole_on_16_vCPUs,_with_the_last_two_starting_from_r²SCAN's_orbitals": {"the start in PBEsol": 182, "r²SCAN": 315, "LAK": 558, "HSE06": 2239}, "run_times": ["r²SCAN ground state, with core levels and field gradients, in VASP, 2 runs (150 to 151 atoms): 463 to 495 s each on 16 vCPUs (AMD EPYC, Intel Xeon).", "single points with a core hole in r²SCAN, then LAK, then HSE06, in VASP, 3 runs (151 atoms): 2,840 to 3,652 s each on 16 vCPUs (AMD EPYC, Intel Xeon).", "LAK ground state, with core levels and field gradients, in VASP (151 atoms): 715 s on 16 vCPUs (AMD EPYC).", "HSE06 ground state, with core levels and field gradients, in VASP (151 atoms): 2,131 s on 16 vCPUs (AMD EPYC)."]}